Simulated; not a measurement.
{"film": "amorphous Ga–Zn oxide (Ga:Zn = 2:1)", "defect": "one added H", "method": "Plane-wave PAW DFT in VASP 6.6.1, with the potentials In_d, Ga_d_GW, Zn, O and H, at 450 eV, in a periodic amorphous cell of about 72 metal atoms, made self-consistent at the one k-point (¼, ¼, ¼). Each run begins with a rough one in PBEsol, which in a charged cell gives a BRMIX warning, as it starts from neutral atoms. Every run is a single point at a structure that r²SCAN relaxed in our DFT code, in a cell that a learned potential had quenched. A defect's structure is a minimum from a search about one site. It needn't be the lowest there, nor its charge the stable one. The cell has one defect for about 100 O, and a uniform background cancels any charge. Its O are matched to the perfect film's by the least movement, which also names any vacant site, and a distance from the defect is from the nearest of that site and its H. r²SCAN and LAK are meta-GGAs, and HSE06 is a screened hybrid. A shift is a core electron's binding energy, as XPS sees it, less its element's mean in the perfect cell. An initial-state shift has no hole, and is that of the depth of r²SCAN's 1s level, for the metals too. A shift with the hole comes from the cost in total energy of taking an electron from one atom's O 1s, In 3d, Ga 2p or Zn 2p shell and out of the cell, while the valence electrons relax, without spin, and the atoms and the other core electrons are held. That cost less the 1s level's depth is set against its mean over eight O, or two atoms of that metal, drawn at random from the perfect cell, and the difference is added to the initial-state shift. A defect's cell is aligned with the perfect one on the levels of the half of the atoms that lie furthest from the defect. The atoms described are any hydroxyl's O, the nearest metal to any H on metal and, where electrons are trapped, the nearby metal or pair of metals whose spheres gain most s electrons in r²SCAN. Beside an H, those must also match the metals that hold the electrons in our DFT code. If that leaves no O or no metal, the most changed one is added, which is that within 4 Å whose 1s level the defect moves most, up or down. In, Ga and Zn count as bonded to O within 2.65, 2.35 and 2.5 Å, and to H within 2.45, 2.2 and 2.25, and H to O within 1.3.", "film's_making": "The film is modelled by 8 cubic, periodic and stoichiometric cells of 168 atoms, with no surface and no hydrogen of their own. A learned potential cooled each from a melt, at 10 K/ps from 1,900 to 700 K, at no pressure. r²SCAN relaxed the cells to zero pressure, though a cube keeps a shear stress of about 1 GPa, and aged them: it put a vacancy (neutral, and +2) or a proton at each O, or a hydride beside each metal atom, relaxed, undid that and relaxed again, and kept any form that was over 0.04 eV lower with no O–O or metal–metal bond. A wider search can still find lower ones. A sputtered or ALD film isn't made so, and its structure may differ.", "known_errors": "An initial-state shift can have the wrong sign beside a defect: in our first 450 or so defects, r²SCAN's hole added 0.4 to 1.0 eV at a hydroxyl, and took 0.3 to 1.0 eV from a metal with trapped electrons, 0.2 ± 0.1 from a hydride's metal and 0.1 ± 0.2 from an O beside a vacancy. Beside a charged defect that was alone, with no free carriers, the shifts would be roughly 0.2 eV higher for each positive charge and lower for each negative one, which can be 100% of them, and that isn't added. The few drawn atoms leave the zero of the shifts with a hole unsure by about 0.04 eV, or 8% of a shift of 0.5 eV. In five defects' cells, a cutoff of 600 eV or four k-points moved r²SCAN's shifts by at most 0.01 eV, or 2% of their mean size. Between gases, such shifts were within about 5% of those of PySCF with all electrons, though each metal had only two or three gases. No larger cell was tried, and no second code has repeated a film.", "lab_check": "Against hydroxyls' measured O 1s shifts in eight crystalline hydroxides and oxyhydroxides, r²SCAN's were 14% (0.16 eV) off on average, mostly too small, which passes our bar of 25%. LAK's and HSE06's were 12% off. In amorphous InGaZnO₄, ZnGa₂O₄ and ZnAl₂O₄, seven separations of O 1s from a metal's line, less the same in that metal's own oxide, were 92% (0.23 eV) off in r²SCAN, which misses that bar, though the sources themselves scatter by 0.1 to 0.3 eV. The shifts of metal–metal bonds in GaSe and InSe had the right sign and were 33% too small, but are too few for a test. No shift at a vacancy or a hydride was checked.", "series": "XPS shifts: added H atoms in amorphous Ga–Zn oxide (Ga:Zn = 2:1)", "cell": {"name": "cell 2, site 126", "atoms_with_no_defect": "Ga48 Zn24 O96", "side_Å": 12.77, "film's_density_g/cm³": 5.08}, "charge": "−1", "hydrogen_is": "a hydroxyl", "atoms_within_4_Å_of_the_defect_or_described_below,_by_their_numbers_in_this_cell,_xyz_in_Å": "H 168: 0.00 0.00 0.00; O 101: 0.41 -0.69 -0.59; O 83: -0.26 1.08 1.30; Zn 63: 2.01 -1.17 0.65; Zn 48: -0.77 -2.18 -1.04; Zn 53: 1.14 0.02 -2.35; O 126: 0.33 -1.58 2.14; Zn 71: 1.57 1.95 1.25; Ga 24: -0.50 0.05 2.78; Ga 34: -1.50 2.43 0.64; O 82: 2.84 0.57 0.69; O 93: -0.48 2.80 -0.93; O 74: -2.61 1.49 -0.65; O 135: -2.59 -1.56 -1.21; O 87: 2.26 1.54 -1.87; Ga 46: -1.51 2.19 -2.35; O 107: -1.66 0.54 -3.16; Ga 11: 1.20 3.07 -1.68; Ga 8: -0.34 -3.26 1.82; O 140: 2.77 -2.69 -0.49; O 119: -1.17 -3.72 0.27; O 88: 1.81 3.52 0.14; O 85: 0.35 -3.50 -1.91", "about_this_form": ["Its H is bonded as at charge +1, and metals nearby trap the two further electrons. Except in Ga-rich films with no In, such forms nearly always lie over their site's form at +1 in HSE06, even with the Fermi level at the conduction edge.", "The film doesn't go back once this defect is undone, so its changes include a lasting rearrangement."], "atoms": [{"line": "O 1s of atom 101", "is": "a hydroxyl's O", "neighbours_(and_how_many_O_each_metal_has)": "Zn at 1.95 Å (4 O), Zn at 2.04 Å (2 O), Zn at 2.08 Å (5 O); H at 0.995 Å", "from_the_defect_Å": 0.99, "in_the_perfect_film": "Zn at 1.81 Å (4 O), Zn at 1.84 Å (4 O), Zn at 1.91 Å (5 O)", "moved_from_there_Å": 0.42, "initial-state_shift_in_r²SCAN_eV": 0.42, "of_which_the_change_from_the_perfect_film_eV": 1.66, "shift_with_the_hole_eV": {"r²SCAN": 0.68, "LAK": 0.76, "HSE06": 0.65}}, {"line": "Zn 2p of atom 53", "is": "a metal with a share of the trapped electrons", "neighbours": "O at 1.94 and 2.04 Å; nearest metal Zn at 2.33 Å", "from_the_defect_Å": 2.61, "in_the_perfect_film": "O at 1.81, 1.90, 2.14 and 2.16 Å; nearest metal Ga at 2.71 Å", "moved_from_there_Å": 1.02, "s_electrons_gained_in_r²SCAN": 0.13, "initial-state_shift_in_r²SCAN_eV": 0.52, "of_which_the_change_from_the_perfect_film_eV": 0.54, "shift_with_the_hole_eV": {"r²SCAN": -0.27, "LAK": -0.32, "HSE06": -0.36}}], "other_atoms_within_4_Å": {"columns": "the atom (and its neighbours), its distance from the defect in Å, its initial-state shift in r²SCAN, and the change in that from the perfect film, in eV", "rows": ["O 83 (Ga2Zn) 1.71 -0.12 0.45", "Zn 63 (5 O) 2.41 -0.26 0.17", "Zn 48 (4 O) 2.53 0.21 0.64", "O 126 (Ga2Zn2) 2.68 0.19 0.12", "Zn 71 (4 O) 2.79 -0.20 0.04", "Ga 24 (5 O, was 4 O) 2.83 0.19 0.37", "Ga 34 (6 O) 2.93 -0.56 -0.25", "O 82 (GaZn2, was GaZn3) 2.98 -0.86 -0.58", "O 93 (Ga3, was Ga3Zn) 2.99 -0.75 -0.27", "O 74 (Ga3) 3.07 -0.82 -0.19", "O 135 (Ga2Zn) 3.26 0.27 0.08", "O 87 (Ga2Zn, was GaZn2) 3.31 -0.58 -0.07", "Ga 46 (5 O) 3.55 -0.53 -0.10", "O 107 (Ga2Zn) 3.61 -0.27 -0.11", "Ga 11 (5 O) 3.70 -0.80 -0.14", "Ga 8 (4 O) 3.75 0.09 0.06", "O 140 (Ga2Zn) 3.90 -0.16 0.39", "O 119 (Ga3Zn) 3.91 0.16 0.09", "O 88 (GaZn3) 3.97 -0.86 -0.13", "O 85 (Ga2Zn) 4.00 -0.26 0.21"]}, "initial-state_shifts_in_r²SCAN_of_the_cell's_95_O_other_than_a_hydroxyl's": {"mean_change_from_the_perfect_film_of_the_12_within_4_Å_eV": 0.0, "greatest_eV": {"here": 0.93, "at_the_same_sites_in_the_perfect_film": 0.93}, "number_over_+0.8_eV": {"here": 3, "at_the_same_sites_in_the_perfect_film": 3}}, "rough_addition_to_the_shifts_beside_the_defect_if_it_were_alone,_with_no_background_or_free_carriers,_as_a_point_charge_in_the_film's_calculated_static_permittivity_eV": -0.25, "mean_seconds_for_one_hole_on_16_vCPUs,_with_the_last_two_starting_from_r²SCAN's_orbitals": {"the start in PBEsol": 244, "r²SCAN": 296, "LAK": 329, "HSE06": 2740}, "run_times": ["r²SCAN ground state, with core levels and field gradients, in VASP, 2 runs (168 to 169 atoms): 451 to 726 s each on 16 vCPUs (AMD EPYC, Intel Xeon).", "single points with a core hole in r²SCAN, then LAK, then HSE06, in VASP, 2 runs (169 atoms): 3,574 to 3,647 s each on 16 vCPUs (AMD EPYC, Intel Xeon).", "LAK ground state, with core levels and field gradients, in VASP (169 atoms): 592 s on 16 vCPUs (AMD EPYC).", "HSE06 ground state, with core levels and field gradients, in VASP (169 atoms): 3,835 s on 16 vCPUs (AMD EPYC)."]}